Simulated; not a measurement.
{"formula": "Sr2Ni3RhSn4", "space_group": "P-4m2", "property": "Bader charges", "method": {"name": "r²SCAN, with Bader's analysis of the density", "program": "our DFT code", "known_error": "In our tests on over 100 crystals, our DFT code's and VASP's mean charges of an element differed by 0.01 e in the median, and by about 0.3 e at most, in perchlorates, where our DFT code's match a calculation with all the electrons."}, "notes": ["Sites are numbered by element in the order of the structure's list, and are given only where an element's atoms differ by 0.05 e or more.", "A Bader charge is not an oxidation state: in a salt it's usually smaller, and in an alloy it also counts how the atoms share the space.", "Our own script averages the atoms' charges, and gives any maximum of the density on a bond between two like atoms of a non-metal or metalloid to those atoms.", "Electrons between the atoms, as in an electride, count as an atom's unless the density has a maximum there.", "The values leave out spin–orbit coupling."], "values": {"mean_charges_e": {"Sr": 1.39, "Ni": -0.55, "Rh": -0.88, "Sn": -0.06}, "charges_of_unlike_sites_e": {"Ni1": -0.37, "Ni2": -0.65}, "mean_basin_volumes_Å3": {"Sr": 18.6, "Ni": 18.0, "Rh": 22.6, "Sn": 24.2}}, "structure": {"cell": {"a": 4.478, "c": 10.494}, "sites": [["Sr", "2g", 0, 0.5, 0.2461], ["Ni", "1a", 0, 0, 0], ["Ni", "2g", 0, 0.5, 0.6265], ["Rh", "1b", 0.5, 0.5, 0], ["Sn", "1c", 0.5, 0.5, 0.5], ["Sn", "1d", 0, 0, 0.5], ["Sn", "2g", 0, 0.5, 0.873]], "relaxed_in": "r²SCAN", "starting_structure": "a calculated one from the Alexandria database"}, "ground_state": {"method": "r²SCAN", "program": "our DFT code", "energy_above_hull_meV_per_atom": 31, "magnetic_order": "none"}, "run_times": {"this_property": ["Our DFT code, r²SCAN single point with Bader charges (10 atoms, 432 k-points): 76 s on 4 vCPUs (Intel Xeon)."]}}